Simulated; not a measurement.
{"title": "Selective deposition: Hf(NMe₂)₄ [tetrakis(dimethylamido)hafnium] on a layer of the inhibitor triazole [1,2,4-triazole] on bare Cu(111)", "layer": {"each_molecule_binds_by": "triazole → C₂H₂N₃* + ½ H₂", "molecules_in_the_full_cell": 8, "molecules_per_nm2": 5.4, "note": "The layer is taken as given here, whether or not it would form and last at a process's temperature."}, "notation": "A star marks what is bound to the surface, and an inhibitor's group is written as its formula in square brackets.", "series": [{"series": "Selective deposition: Hf(NMe₂)₄ [tetrakis(dimethylamido)hafnium] on a layer of triazole [1,2,4-triazole] on each surface", "what_changes": "the surface"}, {"series": "Selective deposition: each precursor on a layer of triazole [1,2,4-triazole] on bare Cu(111)", "what_changes": "the precursor"}, {"series": "Selective deposition: Hf(NMe₂)₄ [tetrakis(dimethylamido)hafnium] on a layer of each inhibitor on bare Cu(111)", "what_changes": "the inhibitor"}], "method": {"slab": "The slab was cut from the bulk crystal, with 4 atomic layers. The lowest 2 are held at the bulk's places. Its pattern was then repeated in a wider cell. Learned potentials proposed the layer's packing. For this record DFT relaxed all but the 54 held atoms of the slab's 164 (Cu₁₀₈C₁₆H₁₆N₂₄), in a periodic cell of 13.08 by 13.08 Å at 120° (1.48 nm²) that is 30 Å high. Those atoms and that height are the full layer's.", "dft": "Plane-wave PAW DFT, with a cutoff of 510 eV (around which the plane waves fade out), a 2×2 mesh of k-points shifted from Γ by 0.5 and 0.5 of a step, Gaussian smearing of 0.2 eV and a dipole correction. Each gas is one molecule in a box, at the same cutoff. Structures were converged on r²SCAN+rVV10's own forces, to 0.05 eV/Å, or at worst 0.1, unless a doubt says otherwise, by our optimiser, in which a learned potential only chooses the next point. Each energy is then a single point with a search for lower electronic states, magnetic ones included. The values in optB88-vdW and rev-vdW-DF2 are such single points on r²SCAN+rVV10's structures, and not those methods' own minima or saddles.", "search": "The structures were proposed by the potential PET-MAD (PET-MAD-S 1.6, learned from r²SCAN without spin), with D3(BJ) added. For binding, the whole precursor was dropped on the layer from up to 28 starts, and the lowest were briefly annealed with the layer. A reaction's own start counts as bound too, unless the potential's way in to it has a hump that would hinder it. A lower start behind such a hump is noted, or listed as a reaction if it binds by over 1.8 eV. Each search's energies count from the lowest, in DFT, of a few forms of the layer alone, among them any lower one that it had itself made. These reactions were searched, unless a note says otherwise: up to three sorts with the face itself, at the roomiest places that the layer leaves, and the likeliest of a few sorts of attack on the inhibitor. For each, the precursor was lowered into the layer from up to 28 starts, held with its bonds half made, and annealed. The lowest structures were climbed to saddles, or scanned along those bonds. Where the top was low, the precursor was also drawn back out by stages, to look for a higher point on its way in. DFT then converged the best path's top and its products, but didn't follow the path between them. A saddle has a negative curvature in DFT along the reacting bonds, and may have soft unstable motions besides. Where none was reached, the top is a structure that springs held, without the springs' energy, which can lie above or below the true saddle. Where the way in has a top too, the values are for the one whose free energy at 500 K is estimated to be higher, and each rate takes whichever is higher by its own method and temperature. A second learned potential also annealed some of the best structures, and its structure is used where DFT found that clearly lower. A lower pose or path, or another reaction altogether, may exist.", "states": "All of these are r²SCAN+rVV10's, unless a key names another method. An atom's number is its place in the cell, and a bonded neighbour is any atom within about 1.3 times the sum of the covalent radii, which at a saddle can be a mere contact. Energies count from the surface before the step, with any arriving gas far away. Atoms' moments are Hirshfeld's. The dipole is the whole cell's, and is positive where its positive end is on top. The room above a site is the mean distance to the inhibitors' nearest heavy atom from points 1.5, 3 and 4.5 Å above it, each counted up to 6 Å. Positions are those of the precursor and the atoms that hold it, with the vacuum along +z.", "rates": "Rates are by transition-state theory, from each named method's energies on r²SCAN+rVV10's structures, with a value for each temperature. The spread is the range of the methods' logarithms. rev-vdW-DF2 and optB88-vdW are close kin, so their agreement shows little. Gases are ideal, with their translation, rigid rotation, symmetry number and spin. Estimated vibrations come from a rule of ours, which turns a gas's rigid motions into soft vibrations and is fitted to calculated ones, so their prefactors are only typical ones. On 919 calculated states, most of them outside that fit, it misses the free energy's thermal part by 12% on average (about 13-fold in a rate at 280 °C), and by far more with bulky ligands, so it's shifted to match a like calculated state where there is one. For a bulky precursor that is bonded or reacting on an insulator's layer, that shift instead comes from fits of ours to how tightly its structure is held, made on about 4,000 calculated states. With each face left out in turn, they miss those states' thermal part by 5% on average (about threefold in a rate at 250 °C). They're less sure in the most crowded states, and at a top that is no saddle. On a conductor's layer the same fits are used, and are less sure, since they were made on insulators. They're corrected there by half of their mean miss on the clean face, for that precursor or else for others. Every site is taken to cover 0.2 nm², to match the calculated one, to ignore its neighbours and to trap each molecule that strikes it while it's empty. Desorption follows from that by detailed balance. “At once” marks a constant over kT/h, about 10¹³ s⁻¹, where this theory fails and no spread is given. A reaction's rate is how fast an unreacted site is converted for good, if that were its only reaction. A product can fall back until its by-product leaves, or until a further step uses it up, which is assumed to take a second. Only the time that a site spends unreacted is counted, so a rate can exceed that step's. An H atom that splits off an arriving molecule on a metal is assumed not to return. The rate includes the wait for a molecule, so it can't exceed the collisions, and methods that all reach that limit may still differ on the barrier. Tunnelling, other conformers and a weakly bound molecule's free gliding are left out, so the spread isn't the whole error. These are single steps on an ideal face, and not rates of growth."}, "known_errors": ["This method's transition states missed our check against measurements: r²SCAN+rVV10 put 18 of 19, mostly of small molecules on silicon and metals, lower against the gas than experiments do, and was off by 0.38 eV on average (76% of their mean size, or 3.7 decades in a rate at 250 °C), and rev-vdW-DF2 by 0.30 eV (59%). A second check judged r²SCAN+rVV10's mean errors by pass marks that we fixed beforehand. Its measurements are mostly of small molecules, and its desorptions mostly of weakly bound ones, near 200 K. The 55 free-energy barriers to desorption from metals were 22% off, mostly too high, which passes, but is no better than guessing one value for all (rev-vdW-DF2 was 30% off, mostly too low, and misses). Without Au and Ag r²SCAN+rVV10's error is 32%, which would miss. The 31 on bare oxides and graphite were 18% off, which passes (rev-vdW-DF2 was 29% off, and misses). The 20 prefactors of desorption were 1.5 decades off, mostly too high, which only just passes, but is no better than guessing one value for all. The 16 free-energy barriers to a first reaction on metals were 26% off, mostly too low, which misses (rev-vdW-DF2 was 26% off, mostly too low, and misses). The 14 free-energy barriers to a layer's decomposition on metals were 51% off, mostly too high, which misses, and is no better than guessing one value for all (rev-vdW-DF2 was 50% off, and misses). The worst was four times too high, in a perfect layer that left its fragments no free site, and 3 more layers gave no value. The 10 chances that a precursor reacts at a collision were 4.2 decades off, too high in 8, which misses, and is no better than guessing one value for all (rev-vdW-DF2 was 4.0 decades off, too high in 8, and misses). About half of those references are our estimates from the dose that saturates a face, whereas the calculation is for its best site. The 12 chances that H₂ or CH₄ reacts at a collision with a metal were 1.6 decades off, too high in 12, which passes (rev-vdW-DF2 was 1.0 decades off, too high in 10, and passes). The 43 full layers' densities were 27% off, which misses. On metals the outcome was right for 42 of 43 molecules that react on heating, and 18 of 27 that leave whole, which misses. Another 5 of its slowest cases hadn't ended. No rate was checked for a precursor of Mo, Ru or Hf, on a native oxide, or for any precursor on a layer.", "The layer is one packing in a small periodic cell, on an ideal slab, and a missing molecule repeats in every cell. A real layer has a range of gaps, and boundaries and dirt, and can spread aside to make room. A co-reactant can also change it, as by hydrolysing a silane's remaining ligands. So these numbers don't say whether a real film grows. No barrier in a layer has been checked against a measurement.", "Forty cases on layers were searched again, from another seed and with twice the effort. In r²SCAN+rVV10, 76 bound states moved by 0.06 eV on average (5% of the binding), and three were lower by 0.2 to 0.9 eV. 126 reactions' tops moved by 0.15 eV (13% of their mean distance from the gas's level): 12 were lower by 0.2 to 1.3 eV, and 14 higher by 0.2 to 1.0. So the fastest rate at 250 °C moved over a hundredfold on 17 of 75 faces. Both searches share their potentials and their rules for sites, and can miss the same path.", "Outside the rates, energies are electronic ones, extrapolated to no smearing, with no zero-point, thermal or entropy terms and no spin–orbit coupling. They hold for this slab and coverage, and the slab's size wasn't varied for this case.", "These are calculated steps on ideal slabs, and no forecast of whether or where a film grows, even where the methods agree. A rule that we built on such steps called 22 of 50 published cases of selective deposition rightly (44%), where always saying “no selectivity” gets 25."], "on_the_full_layer": {"the_layer_alone": {"room_above_the_roomiest_site_Å": 2.3, "work_function_eV": 5.89, "dipole_e_Å": -0.79}, "binding": {"value": {"quantity": "adsorption energy of the whole precursor, which is negative where it binds", "eV": {"optB88-vdW": -2.2, "rev-vdW-DF2": -1.78}}, "held_by": "bonding of its Hf to an inhibitor's N", "shortest_distances_Å": {"its Hf to an inhibitor's N": 2.33}, "height_of_its_Hf_above_the_undisturbed_layer's_highest_heavy_atom_Å": 1.9, "bader_charge_of_the_bound_molecule_e": 0.81}, "reactions": [{"sort": "scission of one of its C–H bonds", "equation": "Hf(NMe₂)₄ → C₈H₂₃HfN₄* + H*, by C–H scission"}], "not_searched": ["No further reaction was searched, since in the learned potential the precursor reacts freely with the face itself."], "rates": {"celsius": [150, 250, 350], "gas_pressure_Pa": 10, "log10_collisions_with_a_site_per_second": [4.1, 4.1, 4.0], "the_whole_molecule": {"vibrations": "estimated", "entropy_of_adsorption_J_per_mol_K_at_250_C_and_1_bar": -284, "desorption": {"log10_prefactor_per_second_at_250_C": 22.7, "arrhenius_activation_energy_eV_at_250_C": {"r²SCAN+rVV10": 1.91, "rev-vdW-DF2": 1.74, "optB88-vdW": 2.16}, "log10_rate_constant_per_second": {"r²SCAN+rVV10": [0.0], "rev-vdW-DF2": [2.0, 6.0, 8.7], "optB88-vdW": [-3.0, 2.0, 5.3]}}, "log10_share_of_sites_taken_if_it_did_not_react": {"r²SCAN+rVV10": [0.0, -3.3], "rev-vdW-DF2": [0.0, -1.9, -4.6], "optB88-vdW": [0.0, 0.0]}}, "reactions": [{"equation": "Hf(NMe₂)₄ → C₈H₂₃HfN₄* + H*, by C–H scission"}]}}, "on_the_layer_with_one_molecule_missing": {"the_layer_alone": {"room_above_the_roomiest_site_Å": 2.4, "work_function_eV": 5.88, "dipole_e_Å": -0.77}, "binding": {"doubts": ["Some of these results are doubtful; see the notes after them."], "value": {"quantity": "adsorption energy of the whole precursor, which is negative where it binds", "eV": {"r²SCAN+rVV10": -1.58, "optB88-vdW": -1.66, "rev-vdW-DF2": -1.24}, "agreement": "The slab's 3 methods with dispersion agree on the sign, and span 0.42 eV, or 27% of r²SCAN+rVV10's value."}, "held_by": "bonding of its Hf to an inhibitor's N", "shortest_distances_Å": {"its Hf to an inhibitor's N": 2.41}, "height_of_its_Hf_above_the_undisturbed_layer's_highest_heavy_atom_Å": 1.4, "bader_charge_of_the_bound_molecule_e": 0.67, "notes_on_the_results": {"doubts": ["The precursor binds less strongly here than on the full layer. That layer's pose was tried here too, less the missing molecule, and did worse than there.", "The search moved inhibitors by up to 2.0 Å across the face, and the energies include that. No barrier to those moves was calculated, so the layer may block more than this shows."]}}, "reactions": [{"sort": "scission of one of its C–H bonds", "equation": "Hf(NMe₂)₄ → C₈H₂₃HfN₄* + H*, by C–H scission", "outcome": "DFT converged a saddle, which in the learned potential leads from the whole precursor to the products.", "doubts": ["Some of these results are doubtful; see the notes after them."], "values": [{"quantity": "energy of the saddle, from the layer and the gas apart", "eV": {"r²SCAN+rVV10": -1.05, "optB88-vdW": -1.09, "rev-vdW-DF2": -0.71}, "agreement": "The slab's 3 methods with dispersion agree on the sign, and span 0.38 eV, or 36% of r²SCAN+rVV10's value."}, {"quantity": "barrier, from the bound precursor to the saddle", "eV": {"r²SCAN+rVV10": 0.53, "optB88-vdW": 0.57, "rev-vdW-DF2": 0.53}, "agreement": "The slab's 3 methods with dispersion span 0.04 eV, or 8% of r²SCAN+rVV10's value."}, {"quantity": "reaction energy with all the products on the surface, from the layer and the gas apart", "eV": {"r²SCAN+rVV10": -2.04, "optB88-vdW": -2.04, "rev-vdW-DF2": -1.63}, "agreement": "The slab's 3 methods with dispersion agree on the sign, and span 0.41 eV, or 20% of r²SCAN+rVV10's value."}], "states": [{"state": "the reaction's top", "energy_eV": -1.05, "lengths_Å": {"C159–H163": 1.51, "H163–Cu89": 1.74, "C159–Cu89": 2.82}, "height_of_its_Hf_above_the_undisturbed_layer's_highest_heavy_atom_Å": 1.3, "bonded_neighbours_Å": {"Cu89": "H163 1.74, 9 Cu at 2.42 to 2.57", "C159": "H164 1.09, H162 1.09, N160 1.33", "H163": "Cu89 1.74"}, "bader_charges_e": {"Cu89": 0.05, "C159": 0.56, "H163": -0.15}, "work_function_eV": 4.6, "dipole_e_Å": 0.28}, {"state": "the products on the surface", "energy_eV": -2.04, "lengths_Å": {"C159–H163": 2.85, "H163–Cu89": 1.71, "C159–Cu89": 3.36}, "height_of_its_Hf_above_the_undisturbed_layer's_highest_heavy_atom_Å": 1.5, "bonded_neighbours_Å": {"Cu89": "H163 1.71, 9 Cu at 2.46 to 2.55", "C159": "H164 1.09, H162 1.09, N160 1.27", "H163": "Cu89 1.71, Cu94 1.73, Cu99 1.73"}, "bader_charges_e": {"Cu89": 0.08, "C159": 0.75, "H163": -0.31}, "work_function_eV": 4.53, "dipole_e_Å": 0.34}], "positions_Å": {"the reaction's top": "Cu89 7.29 5.02 12.19; N124 7.37 2.32 15.69; N131 4.61 3.81 15.80; Hf158 6.43 3.66 17.43; C159 6.97 5.77 14.89; N160 7.25 5.36 16.12; C161 8.11 6.25 16.90; H162 7.09 6.84 14.66; H163 7.91 5.40 13.77; H164 6.12 5.30 14.40; H165 8.36 7.15 16.34; H166 9.02 5.74 17.20; H167 7.58 6.56 17.81; C168 6.05 0.75 18.56; N169 5.40 1.96 18.07; C170 3.98 1.92 18.37; H171 5.58 -0.15 18.14; H172 7.11 0.75 18.30; H173 5.98 0.68 19.65; H174 3.49 2.83 18.02; H175 3.81 1.85 19.45; H176 3.49 1.05 17.91; C177 8.56 4.27 19.58; N178 8.20 3.41 18.47; C179 9.27 2.46 18.24; H180 9.52 4.79 19.39; H181 8.70 3.69 20.50; H182 7.80 5.03 19.76; H183 9.02 1.75 17.46; H184 10.20 2.97 17.94; H185 9.50 1.90 19.15; C186 4.90 6.32 18.25; N187 5.44 5.03 18.59; C188 5.09 4.66 19.95; H189 5.26 6.65 17.28; H190 3.80 6.32 18.24; H191 5.20 7.09 18.97; H192 5.49 3.68 20.21; H193 5.48 5.39 20.67; H194 4.00 4.62 20.09"}, "notes_on_the_results": {"doubts": ["The search moved inhibitors by up to 2.0 Å across the face, and the energies include that. No barrier to those moves was calculated, so the layer may block more than this shows."]}}], "not_searched": ["No further reaction was searched, since in the learned potential the precursor reacts freely with the face itself."], "rates": {"celsius": [150, 250, 350], "gas_pressure_Pa": 10, "log10_collisions_with_a_site_per_second": [4.1, 4.1, 4.0], "the_whole_molecule": {"vibrations": "estimated", "entropy_of_adsorption_J_per_mol_K_at_250_C_and_1_bar": -274, "desorption": {"log10_prefactor_per_second_at_250_C": 22.2, "arrhenius_activation_energy_eV_at_250_C": {"r²SCAN+rVV10": 1.55, "rev-vdW-DF2": 1.21, "optB88-vdW": 1.63}, "log10_rate_constant_per_second": {"r²SCAN+rVV10": [3.7, 7.3, 9.6], "rev-vdW-DF2": [7.7, 10.5, 12.4], "optB88-vdW": [2.7, 6.4, 9.0], "spread": [5.0, 4.1, 3.4]}}, "log10_share_of_sites_taken_if_it_did_not_react": {"r²SCAN+rVV10": [-0.1, -3.2, -5.6], "rev-vdW-DF2": [-3.6, -6.4, -8.3], "optB88-vdW": [0.0, -2.4, -4.9], "spread": [3.6, 4.0, 3.4]}}, "reactions": [{"equation": "Hf(NMe₂)₄ → C₈H₂₃HfN₄* + H*, by C–H scission", "note": "By r²SCAN+rVV10 at 250 °C its H could return within a second, so its rate holds only if that H is carried off.", "vibrations": "estimated", "over_its_transition_state_from_the_bound_molecule": {"log10_prefactor_per_second_at_250_C": 13.2, "arrhenius_activation_energy_eV_at_250_C": {"r²SCAN+rVV10": 0.48, "rev-vdW-DF2": 0.49, "optB88-vdW": 0.52}, "log10_rate_constant_per_second": {"r²SCAN+rVV10": [7.5, 8.6, 9.4], "rev-vdW-DF2": [7.5, 8.6, 9.3], "optB88-vdW": [7.0, 8.2, 9.0], "spread": [0.5, 0.4, 0.4]}}, "log10_reverse_rate_constant_per_second": {"r²SCAN+rVV10": [0.5, 2.8, 4.4], "rev-vdW-DF2": [1.2, 3.4, 4.8], "optB88-vdW": [1.0, 3.2, 4.7], "spread": [0.7, 0.6, 0.4]}, "log10_chance_that_a_colliding_molecule_reacts_before_it_leaves": {"r²SCAN+rVV10": [0.0, 0.0, -0.5], "rev-vdW-DF2": [-0.4, -2.0, -3.0], "optB88-vdW": [0.0, 0.0, -0.3], "spread": [0.4, 2.0, 2.7]}, "log10_rate_per_site_per_second": {"r²SCAN+rVV10": [4.1, 4.1, 3.6], "rev-vdW-DF2": [3.7, 2.1, 1.0], "optB88-vdW": [4.1, 4.1, 3.8], "spread": [0.4, 2.0, 2.8]}}]}}, "run_times": ["annealing of the layer with the learned potential PET-MAD and D3(BJ), 2 runs (157 to 164 atoms): 524 to 789 s each on 16 vCPUs (AMD EPYC).", "search for the precursor's poses on the layer with the learned potential PET-MAD and D3(BJ), 2 runs (194 to 201 atoms): 1,268 to 1,471 s each on 16 vCPUs (AMD EPYC).", "search for the precursor's reaction in the layer with the learned potential PET-MAD and D3(BJ), 2 runs (194 to 201 atoms): 3,421 to 4,021 s each on 16 vCPUs (AMD EPYC).", "r²SCAN+rVV10 relaxation of a molecule in the DFT code, with the learned potential PET-MAD choosing the steps (37 atoms): 169 s on 16 vCPUs (AMD EPYC).", "r²SCAN+rVV10 single point of a molecule in the DFT code, with a search for lower electronic states (37 atoms): 47 s on 16 vCPUs (AMD EPYC).", "r²SCAN+rVV10 relaxation, with the learned potential PET-MAD choosing the steps, 14 runs (157 to 201 atoms): 82 to 1,341 s each on 16 vCPUs (AMD EPYC, Intel Xeon).", "anneals by molecular dynamics, and relaxations with a learned potential, and not DFT, 7 runs (194 to 201 atoms): 67 to 267 s each on one shared H100.", "r²SCAN+rVV10 single point, with a search for lower electronic states, 7 runs (157 to 201 atoms): 1,041 to 5,242 s each on 16 vCPUs (AMD EPYC, Intel Xeon).", "r²SCAN+rVV10 relaxation, with the learned potential PET-MAD choosing the steps, 3 runs (194 to 201 atoms): 1,463 to 2,886 s each on 32 vCPUs (AMD EPYC, Intel Xeon).", "r²SCAN+rVV10 single point, with a search for lower electronic states, 5 runs (194 to 201 atoms): 906 to 2,562 s each on 32 vCPUs (AMD EPYC, Intel Xeon).", "r²SCAN+rVV10 search for a saddle in the DFT code, with the learned potential PET-MAD choosing the steps, 3 runs (194 to 201 atoms): 400 to 953 s each on 16 vCPUs (AMD EPYC, Intel Xeon).", "a run of the DFT code that needed more memory, 7 runs (194 to 201 atoms): 657 to 1,788 s each on 16 vCPUs (AMD EPYC, Intel Xeon).", "rev-vdW-DF2 single point, with a search for lower electronic states, 2 runs (157 to 164 atoms): 793 to 1,867 s each on 16 vCPUs (Intel Xeon).", "optB88-vdW single point, with a search for lower electronic states, 3 runs (157 to 194 atoms): 488 to 8,554 s each on 16 vCPUs (AMD EPYC, Intel Xeon).", "rev-vdW-DF2 single point of a molecule in the DFT code, with a search for lower electronic states (37 atoms): 23 s on 16 vCPUs (AMD EPYC).", "optB88-vdW single point of a molecule in the DFT code, with a search for lower electronic states (37 atoms): 24 s on 16 vCPUs (AMD EPYC).", "rev-vdW-DF2 single point, with a search for lower electronic states, 6 runs (194 to 201 atoms): 621 to 3,836 s each on 32 vCPUs (AMD EPYC, Intel Xeon).", "optB88-vdW single point, with a search for lower electronic states, 5 runs (194 to 201 atoms): 452 to 1,373 s each on 32 vCPUs (AMD EPYC, Intel Xeon)."]}